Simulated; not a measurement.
{"formula": "NaPbCu2Cl6", "space_group": "P1", "property": "orbital make-up of the electronic states", "method": {"name": "r²SCAN+U+rVV10 (U = 3 eV on Cu), with Löwdin's projections of the states", "program": "our DFT code", "known_error": "In our tests on eleven compounds of Cr to Ni, VASP's U, which acts on other orbitals than our DFT code's, gave the d states 1 to 9 points more of the valence edge, in one made the lowest empty state another band's, and moved the d states' centre up by up to 0.4 eV and the anion's p down by up to 0.6 in the five where those were compared, while another choice of orbitals often changes a share by 10 to 60% of itself."}, "notes": ["Our DFT code projects the states on free atoms' orbitals, made orthogonal by Löwdin's method, and our own script averages over energy, so counts and shares are approximate.", "A shell's centre is the mean energy of the middle 80% of its filled states, over all its element's atoms, and its marks are the means around their 10% and 90% points. Its count includes its share of the bonds, so a formally empty shell has one too.", "Energies are from the Fermi level, and states are counted down to −12 eV, or −17 for Pb 6s, Pb 6p and Cl 3p. A shell may have gaps between its marks, so its centre is a mean and needn't be a level. Weight in a distant band can pull a mark far out, and the centre too.", "The U lowers the filled states of the shell that it acts on and raises the empty ones, so these figures depend on its size.", "Densities of states are of both spins, and are converged to about 5%, except beside narrow peaks and in dips. Those at the Fermi level are averaged over about 0.1 eV, so beside a steep edge they take in its tail.", "The rest of the states lies in shells that aren't named, such as most elements' outer s, or in no orbital, as between the atoms. Most metals' empty p shells aren't projected on, so their neighbours' counts and shares take in part of that weight.", "These states are calculated without spin–orbit coupling, which would split Pb 6p.", "The remaining notes are on the crystal's structure and ground state.", "r²SCAN+U+rVV10 can choose the wrong magnetic order, or give one to a crystal that really has none."], "caution": "The crystal's structure or ground state is in some doubt; see the notes after the results.", "values": {"filled_shells": {"Pb 6s": {"electrons_per_atom": 2.0, "centre_eV": -7.34, "lower_mark_eV": -8.6, "upper_mark_eV": -2.0}, "Pb 6p": {"electrons_per_atom": 1.2, "centre_eV": null, "lower_mark_eV": null, "upper_mark_eV": -2.5}, "Cu 3d": {"electrons_per_atom": 9.6, "centre_eV": -2.97, "lower_mark_eV": -4.7, "upper_mark_eV": -1.5}, "Cl 3p": {"electrons_per_atom": 5.6, "centre_eV": -3.37, "lower_mark_eV": -5.2, "upper_mark_eV": -1.7}}, "states_at_the_fermi_level_per_eV_per_atom": 0.13, "mean_states_per_eV_per_atom_in_ranges_from_the_fermi_level": {"−1.5 to 0 eV": 0.29, "−0.3 to 0 eV": 0.13, "0 to 0.3 eV": 0.2, "0 to 1.5 eV": 0.066}, "shares_at_the_fermi_level_percent": {"Cu 3d": 58, "Cl 3p": 38, "the rest": 3}, "states_at_the_fermi_level_per_eV_per_atom_of_its_element": {"Pb 6s": 0.001, "Pb 6p": 0.004, "Cu 3d": 0.38, "Cl 3p": 0.083}}, "structure": {"cell": {"a": 6.798, "b": 6.637, "c": 6.8, "alpha": 60.68, "beta": 62.94, "gamma": 60.62}, "sites": [["Na", "1a", 0, 0, 0], ["Pb", "1a", 0.4991, 0.5051, 0.4997], ["Cu", "1a", 0.1983, 0.2151, 0.3762], ["Cu", "1a", 0.713, 0.7199, 0.8672], ["Cl", "1a", 0.0585, 0.8885, 0.6138], ["Cl", "1a", 0.3299, 0.5448, 0.1576], ["Cl", "1a", 0.4487, 0.0375, 0.6369], ["Cl", "1a", 0.5704, 0.9436, 0.1128], ["Cl", "1a", 0.8515, 0.4666, 0.6576], ["Cl", "1a", 0.9372, 0.3666, 0.1404]], "relaxed_in": "r²SCAN+U+rVV10 (U = 3 eV on Cu)", "starting_structure": "a calculated one from the Alexandria database"}, "ground_state": {"method": "r²SCAN+U+rVV10", "program": "our DFT code", "energy_above_hull_meV_per_atom": 41, "magnetic_order": "ferromagnetic", "kind_of_order_is_decided_in_this_method": false}, "notes_on_the_results": {"notes": ["Part of Pb 6p lies far down, among the s bands, which pull its lower mark down to −15.7 eV, and can pull its centre too, which comes out at −5.69 eV, so neither is given as a value.", "Within 1.5 eV of the Fermi level the density of states, per eV and atom and averaged over about 0.1 eV, is highest (0.88) at the lower end of that range. Within 1.5 eV of the Fermi level it is lowest (0.000) at the upper end of that range.", "The remaining notes are on the crystal's structure and ground state.", "The crystal's relaxation moved far from the starting structure.", "The magnetic order is undecided, since the lowest states are too close to rank with confidence.", "The electrons with a U may settle in several states, and this is the lowest that a search found in this cell.", "The crystal comes out as a metal with its U, which suits insulators: a U favours moments, and an order of charges or orbitals that would open a gap can be missed."]}, "run_times": {"this_property": ["Our DFT code, r²SCAN+U+rVV10 single point with density of states (10 atoms, 252 k-points, 12×12×12 k-mesh for the density of states, spin-polarised): 22 min on 16 vCPUs (Intel Xeon)."]}}